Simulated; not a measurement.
{"formula": "NaCa2InF8", "space_group": "Pmmm", "property": "electric field gradients and quadrupole couplings", "method": {"name": "r²SCAN", "program": "dft", "known_error": "In our tests on 74 crystals, 83 quadrupole couplings of various elements lay typically 10% from the measured ones, and within 25% four times in five, though small ones can be far off."}, "notes": ["The gradients are for atoms at rest. Vzz is the tensor's principal value of largest size. A coupling is the size of eQVzz/h, for the isotope's tabulated quadrupole moment Q (Stone, IAEA, INDC(NDS)-0833, 2021). A site's number counts its element's sites in the structure's order.", "Spin–orbit coupling is left out, which can move the gradients at and beside In. In our tests it moved some heavy elements' by next to nothing, and Bi's in Bi₂Se₃ by over half.", "The remaining notes are on the crystal's structure and ground state.", "The gap of a halide in r²SCAN is typically 25 to 35% too narrow, by our tests."], "structure": {"cell": {"a": 3.839, "b": 5.358, "c": 7.571}, "sites": [["Na", "1a", 0, 0, 0], ["Ca", "2t", 0.5, 0.5, 0.2387], ["In", "1c", 0, 0, 0.5], ["F", "2o", 0.5, 0.2556, 0], ["F", "2p", 0.5, 0.231, 0.5], ["F", "4u", 0, 0.2468, 0.2786]], "relaxed_in": "r²SCAN", "starting_structure": "a calculated one from the Alexandria database"}, "values": {"sites": {"Na": {"Vzz_1e21_V_per_m2": -0.96, "asymmetry": 0.56, "isotope": "23Na", "quadrupole_coupling_size_MHz": 2.41, "highest_NQR_line_MHz": 1.27}, "Ca": {"Vzz_1e21_V_per_m2": 1.31, "asymmetry": 0.39, "isotope": "43Ca", "quadrupole_coupling_size_MHz": 1.3, "highest_NQR_line_MHz": 0.273}, "In": {"Vzz_1e21_V_per_m2": 8.27, "asymmetry": 0.49, "Vzz_axis": "along a", "isotope": "115In", "quadrupole_coupling_size_MHz": 154, "highest_NQR_line_MHz": 25.2}, "F1": {"Vzz_1e21_V_per_m2": -1.47, "asymmetry": 0.33}, "F2": {"Vzz_1e21_V_per_m2": -3.97, "asymmetry": 0.77}, "F3": {"Vzz_1e21_V_per_m2": 7.03, "asymmetry": 0.17}}}, "ground_state": {"method": "r²SCAN", "program": "dft", "energy_above_hull_meV_per_atom": 30, "magnetic_order": "none"}, "notes_on_the_results": {"notes": ["By Löwdin's projections, In's p orbital along the axis of Vzz holds 0.32 electrons, and the two across it 0.34 each on average. These counts move charge from anions to cations, so they compare only between sites with like neighbours, and to about 0.03 electron. In our tests an imbalance of under 0.2 electron followed the gradient poorly."]}, "run_times": {"this_property": ["r²SCAN single point with electric field gradients (12 atoms, 240 k-points): 34 s on 4 vCPUs (Intel Xeon).", "r²SCAN single point (12 atoms, 240 k-points): 33 s on 4 vCPUs (Intel Xeon).", "Together these used 4.5 vCPU-minutes."]}}